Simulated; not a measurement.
{"formula": "C19H20O", "space_group": "Cmc2_1", "property": "band gap", "method": {"name": "HSE06, without phonons or spin–orbit coupling, but for the values that name the coupling", "program": "dft", "known_error": "In our tests on crystals of molecules or rare-gas atoms, HSE06's gap was 2 to 4.6 eV narrower than our G₀W₀'s and 3.8 narrower than one measured band gap, though 0.3 above one edge of absorption."}, "notes": ["HSE06's band edges were sought on its k-mesh, at points where the ground state's bands lie at or near their edges, and where its own levels pointed to a narrower gap. So a place that symmetry doesn't fix is usually taken from those bands, and is only rough.", "Coordinates of k are in the reciprocal axes of the conventional cell."], "structure": {"cell": {"a": 13.526, "b": 14.812, "c": 7.113}, "sites": [["C", "4a", 0, 0.1376, 0], ["C", "4a", 0, 0.1933, 0.1802], ["C", "4a", 0, 0.1878, 0.8101], ["C", "4a", 0, 0.2919, 0.7933], ["C", "4a", 0, 0.3194, 0.5855], ["C", "8b", 0.0538, 0.394, 0.0352], ["C", "8b", 0.087, 0.3336, 0.8963], ["C", "8b", 0.092, 0.0769, 1.0014], ["C", "8b", 0.1211, 0.4402, 0.1473], ["C", "8b", 0.1871, 0.3198, 0.8663], ["C", "8b", 0.2215, 0.4259, 0.1174], ["C", "8b", 0.2546, 0.3668, 0.9782], ["H", "4a", 0, 0.147, 0.2999], ["H", "4a", 0, 0.3929, 0.5741], ["H", "8b", 0.0654, 0.2358, 0.1929], ["H", "8b", 0.0653, 0.2931, 0.5145], ["H", "8b", 0.0926, 0.0324, 0.8796], ["H", "8b", 0.0897, 0.0349, 0.127], ["H", "8b", 0.0968, 0.4861, 0.2567], ["H", "8b", 0.1603, 0.1164, 1.0032], ["H", "8b", 0.1666, 0.1427, 0.4582], ["H", "8b", 0.2129, 0.2733, 0.7588], ["H", "8b", 0.2255, 0.0387, 0.704], ["O", "4a", 0, 0.1428, 0.6672]], "relaxed_in": "r²SCAN+rVV10", "starting_structure": "a measured one from the Crystallography Open Database"}, "values": {"band_gap_eV": 4.38, "gap_type": "direct", "valence_top_at": "near k = (0, 0.11, 0.46)", "conduction_bottom_at": "near k = (0, 0.11, 0.46)", "least_direct_gap_eV": 4.38, "band_gap_with_spin_orbit_eV": 4.38}, "ground_state": {"method": "r²SCAN+rVV10", "program": "dft", "energy_above_hull_meV_per_atom": 128, "band_gap_eV": 3.7, "magnetic_order": "none"}, "notes_on_the_results": {"notes": ["The conduction bands are as low at a point near k = (0, 0.78, 0.46), to within 0.01 eV.", "Spin–orbit coupling doesn't change the gap in r²SCAN on this structure, and so is taken not to change HSE06's.", "The remaining notes are on the crystal's structure and ground state.", "Its volume ends 7% smaller than in the measured structure from which it began. The calculation leaves out thermal and zero-point expansion."]}, "run_times": {"this_property": ["HSE06 single point with band energies (80 atoms, 8 k-points, bands at 6 k-points): 64 s on 32 vCPUs (Intel Xeon).", "r²SCAN single point, 2 runs (80 atoms): 11 s (16 k-points) and 26 s (54 k-points) on 16 vCPUs (AMD EPYC).", "r²SCAN single point with band energies, 2 runs (80 atoms, 16 k-points): 16 s (bands at 28 k-points) and 32 s (bands at 41 k-points) on 16 vCPUs (AMD EPYC).", "r²SCAN+SOC single point with band energies (80 atoms, 16 k-points, with a search for the band edges over many further k-points): 2.7 min on 16 vCPUs (Intel Xeon).", "Together these used 99 vCPU-minutes.", "Of these, the runs added for a study of the band edges with spin–orbit coupling (methods run: r²SCAN, r²SCAN+SOC) used 65 vCPU-minutes.", "A calculation may also rest on runs that weren't added for it."]}}